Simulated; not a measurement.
{"formula": "Mg8PtSn2", "space_group": "Immm", "property": "Mössbauer parameters", "of": {"nucleus": "119Sn"}, "method": {"name": "r²SCAN", "program": "dft", "known_error": "In our tests its isomer shifts missed 27 measured ones by 0.12 mm/s on average, and its splittings were typically a quarter off, and too large for tin(II)."}, "notes": ["The parameters are for atoms at rest. Velocities are for the γ ray of 23.87 keV. The splitting has the sign of eQVzz, for the excited level's tabulated quadrupole moment Q of −132 mb (Stone, IAEA, INDC(NDS)-0833, 2021).", "The isomer shift is against CaSnO₃ or SnO₂, from the density at the nucleus by a straight line that is fitted to the measured shifts of 27 sites. How well it ranks similar crystals hasn't been tested.", "Spin–orbit coupling is left out, which can move the gradients at and beside Pt and Sn. In our tests it moved some heavy elements' by next to nothing, and Bi's in Bi₂Se₃ by over half.", "Where the asymmetry is near 1, the signs and Vzz's axis say little."], "caution": "The crystal's structure or ground state is in some doubt; see the notes after the results.", "structure": {"cell": {"a": 4.843, "b": 6.732, "c": 14.44}, "sites": [["Mg", "4g", 0, 0.2261, 0], ["Mg", "4i", 0, 0, 0.1801], ["Mg", "8l", 0, 0.2438, 0.3657], ["Pt", "2b", 0, 0.5, 0.5], ["Sn", "4j", 0.5, 0, 0.3209]], "relaxed_in": "r²SCAN", "starting_structure": "a calculated one from the Alexandria database"}, "values": {"sites": {"Sn": {"isomer_shift_mm_per_s": 1.95, "quadrupole_splitting_mm_per_s": -0.19, "Vzz_1e21_V_per_m2": 2.06, "asymmetry": 0.86, "Vzz_axis": "along b"}}}, "ground_state": {"method": "r²SCAN", "program": "dft", "energy_above_hull_meV_per_atom": 67, "magnetic_order": "none"}, "notes_on_the_results": {"notes": ["At Sn, a coarser mesh of k-points changes the quadrupole splitting by 0.03 mm/s.", "By Löwdin's projections, Sn's valence shell holds 1.78 s and 4.42 p electrons, of which the p orbital along the axis of Vzz holds 1.47 electrons, and the two across it 1.47 each on average. These counts move charge from anions to cations, so they compare only between sites with like neighbours, and to about 0.03 electron. In our tests an imbalance of under 0.2 electron followed the gradient poorly. In a few test crystals an s electron was worth about +3.6 mm/s of shift, and a p electron −0.4.", "The remaining notes are on the crystal's structure and ground state.", "The crystal's relaxation moved far from the starting structure.", "The crystal's relaxation began in space group C2/m with 11 atoms in the primitive cell, and ended within 0.03 Å of the higher symmetry of space group Immm."]}, "run_times": {"this_property": ["r²SCAN single point with electric field gradients, 2 runs (11 atoms): 11 s (384 k-points) and 27 s (960 k-points) on 16 vCPUs (AMD EPYC).", "r²SCAN single point (11 atoms, 384 k-points): 15 s on 16 vCPUs (AMD EPYC).", "Together these used 14 vCPU-minutes."]}}